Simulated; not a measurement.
{"step": "a step that breaks In28–O207, In36–O126, In36–O222, Zn44–O120, O134–H248 and Si164–S246 and forms In32–O222, In32–O224, In36–O134, In36–S246, Zn56–S246, Zn59–O131 and Si164–H248, which the search gave in place of Si–Si + H₂S → Si–SH + H–Si", "site": "a vacancy of O", "place": "1.8 Å into the amorphous SiO₂ from interface 1, amorphous InGaZnO₄ under amorphous SiO₂", "stack": "amorphous SiO₂ on amorphous InGaZnO₄ (model 2)", "model": "The clean cell has 245 atoms and is 11.0 × 11.0 Å in the plane. It repeats 14 Å of amorphous InGaZnO₄ and 13 Å of amorphous SiO₂, with no vacuum. The periodic stack has 14 Å of amorphous InGaZnO₄ and 13 Å of amorphous SiO₂, with two abrupt interfaces and no hydrogen. Both glasses were melted and quenched together, with walls to keep their cations from mixing, on the learned potential NEP89, and then annealed on the learned potential PET-MAD, while a restraint kept the layers from polarising along the normal. This one was chosen from 8 that r²SCAN relaxed, by their energies, gaps, built-in fields and odd coordinations. r²SCAN aged it by keeping whichever of 280 local disturbances lowered it, and relaxed its atoms and its period at a fixed area. It is one model of many possible local structures.", "method": "Plane-wave PAW DFT in our DFT code, with waves that fade out about a cutoff of 510 eV and end at 561, the one k-point (¼, ¼, ¼) and 0.01 eV of Gaussian smearing. A model of springs sketched routes for this step, with its possible partners and the sides from which they meet. PET-MAD and another learned potential followed those, and proposed 8 routes. The meta-GGA r²SCAN took a single point at each one's top, and relaxed the ends of each, with all atoms free in a fixed lattice. It ran a climbing-image nudged elastic band of five inner images on 1 of them. That path's top came before one of its bonds broke, so it was run again for the part in which that breaks, which is the part given. The values in the screened hybrid HSE06, the double range-separated hybrid HISS, r²SCAN+rVV10 and the GGA RPBE are single points on r²SCAN's structures. The periodic images of each stage's fitted dipole are removed by this study's own model of layered dielectrics. Every functional's start, top and end were solved with a search for lower electronic states. This is one step at one site of one model, and another mechanism can be lower. The energies have no vibrations, tunnelling or temperature.", "known_errors": "Against 10 measured activation energies of H₂'s reaction with dangling bonds and of the H's loss, with zero-point terms, HSE06 was 0.35 eV off on average (16% of their size). That missed our marks, but beat predicting no change between like cases. The others' mean misses were: HISS 0.36 eV (17%), r²SCAN 0.39 eV (18%). At the Si and Ge of a channel, its barriers counted from H₂ in the gas were on average 0.33 eV too low (21%), and its energies to free an H atom 0.48 eV too high (18%). Some of the measured barriers count from H₂ dissolved in the oxide, which could move that first error by 0.1 eV (6%) either way. Those are all in Si, SiGe, SiC or SiO₂, and no other material's, passivant's or step's energy was checked. In 162 cases drawn at random, a wider search from another seed found a top over 0.1 eV lower in r²SCAN for 11, by up to 1.05 eV (65% of its barrier). In 124 cases, VASP's r²SCAN barrier on the same structures differed by 0.01 eV on average (0.9%). A site alone was relaxed once from the clean stack's structure, with no search for lower forms. ", "notes": ["The path was begun for the named step, so a more direct one between these ends can be much lower.", "In r²SCAN the step between the relaxed ends differs from its name, as O134–H248 also breaks, Si164–S246 also breaks, Si157–Si164 is parted at both ends, S246–H248 is parted at both ends and Si157–S246 is bonded at both ends.", "In r²SCAN the molecule has already come apart at the start, which lacks S246–H247.", "In r²SCAN an atom over 5 Å away moves by over 0.4 Å between the ends, so the energies may include a change in the stack itself.", "This is only the part of a route in which Si164–S246 breaks, and its start is a well on that route. ", "The hybrids' values are single points on r²SCAN's path.", "In HSE06, HISS, r²SCAN, r²SCAN+rVV10 and RPBE the start has two electrons in the stack's own bands, or on atoms further from the site. Its energy then may depend on this thin cell, so no barrier or reaction energy uses it.", "In HSE06, HISS, r²SCAN, r²SCAN+rVV10 and RPBE the top has an electron in the stack's own bands, or on atoms further from the site. Its energy then may depend on this thin cell, so no barrier or reaction energy uses it."], "conventions": "The reaction energy is the end's less the start's. Each is this route's own local minimum, with the reactants or the products side by side, and their lowest form can lie well under it. Atoms keep their numbers in the clean stack, but for added ones and the site's own H, which follow those, and z runs across the layers. Each near atom is given in one periodic image, so a bond may cross the cell's edge. An IAO charge is an atom's charge in our DFT code's intrinsic atomic orbitals.", "bonds_in_r²SCAN": {"broken": ["In28–O207", "In36–O126", "In36–O222", "Zn44–O120", "O134–H248", "Si164–S246"], "formed": ["In32–O222", "In32–O224", "In36–O134", "In36–S246", "Zn56–S246", "Zn59–O131", "Si164–H248"]}, "eV over the neutral site alone and H₂S in the gas": {"end": {"HSE06": -3.01, "HISS": -3.4, "r²SCAN": -3.32, "r²SCAN+rVV10": -3.72, "RPBE": -1.29}}, "paths": {"r²SCAN": {"distance_along_it_angstrom": [0.0, 1.38, 2.9, 4.41, 6.05, 8.8, 8.86], "uncorrected_energy_eV": [0.0, 0.67, 2.36, 0.3, -0.28, -1.03, -1.03], "lengths_angstrom": {"In28–O207": [2.44, 2.41, 2.41, 2.4, 2.51, 3.52, 3.52], "In32–O222": [2.69, 2.52, 2.49, 2.46, 2.37, 2.31, 2.31], "In32–O224": [3.42, 3.47, 3.37, 3.18, 2.96, 2.48, 2.48], "In36–O126": [2.23, 2.38, 2.38, 2.51, 3.12, 3.59, 3.59], "In36–O134": [2.96, 2.31, 2.24, 2.18, 2.13, 2.44, 2.44], "In36–O222": [2.4, 3.08, 3.12, 3.26, 3.77, 4.1, 4.1], "In36–S246": [5.47, 5.01, 4.57, 4.01, 3.05, 2.53, 2.53], "Zn44–O120": [2.25, 2.1, 2.1, 2.14, 2.73, 3.55, 3.55], "Zn56–S246": [4.35, 4.35, 3.95, 2.6, 2.34, 2.46, 2.46], "Zn59–O131": [2.92, 2.94, 2.92, 2.76, 2.42, 2.22, 2.22], "O134–H248": [0.99, 2.14, 3.44, 3.58, 3.19, 2.92, 2.92], "Si157–Si164": [3.52, 3.74, 3.88, 3.98, 4.14, 4.12, 4.12], "Si157–S246": [2.26, 2.43, 2.22, 2.1, 2.14, 2.15, 2.15], "Si164–S246": [2.17, 2.23, 2.87, 3.74, 4.16, 4.09, 4.08], "Si164–H248": [3.83, 3.0, 1.92, 1.45, 1.46, 1.46, 1.46], "S246–H248": [2.09, 1.35, 1.42, 2.73, 3.12, 3.11, 3.11]}}}, "hydrogen's_vibrations_in_r²SCAN": {"moving_atoms_with_all_others_held": ["H248"], "harmonic_modes_per_cm": {"start": [690, 973, 3112], "top": ["624i", 637, 1839], "end": [829, 851, 2306]}, "zero_point_energy_to_add_eV": {"barrier": {"H": -0.142, "D": -0.101}, "reverse_barrier": {"H": -0.094, "D": -0.066}, "reaction_energy": {"H": -0.049, "D": -0.035}}}, "electrons_in_HSE06": {"gap of amorphous InGaZnO₄, eV": 2.62, "start": {"iao_charges": {"S246": -0.51, "H247": 0.36, "H248": 0.38, "Si164": 1.63, "Si157": 1.55}}, "top": {"iao_charges": {"S246": -0.31, "H247": 0.36, "H248": 0.05, "Si164": 1.63, "Si157": 1.53}, "hirshfeld_spins": {"Si164": -0.2, "S246": -0.17, "H248": -0.05, "O237": -0.03}}, "end": {"iao_charges": {"S246": -0.58, "H247": 0.38, "H248": -0.16, "Si164": 1.57, "Si157": 1.53}, "localised orbitals over the valence edge of amorphous InGaZnO₄": [{"eV": 0.01, "spin": "both", "filling": 1.0, "largest_shares": {"S246": 0.52, "O233": 0.1}}]}}, "ends_in_r²SCAN": {"start": [{"atom": "S246", "bonds_angstrom": {"Si164": 2.168, "Si157": 2.257}, "bond_angles_degrees": [105.6]}, {"atom": "H247", "bonds_angstrom": {"O76": 0.98}}, {"atom": "H248", "bonds_angstrom": {"O134": 0.99}}, {"atom": "Si164", "bonds_angstrom": {"O237": 1.605, "O210": 1.611, "O95": 1.622, "S246": 2.168}, "bond_angles_degrees": [102.5, 105.9, 109.1, 111.3, 111.9, 116.3]}, {"atom": "Si157", "bonds_angstrom": {"O233": 1.591, "O186": 1.621, "O177": 1.629, "S246": 2.257}, "bond_angles_degrees": [99.2, 108.7, 109.1, 111.4, 113.4, 114.1]}], "end": [{"atom": "S246", "bonds_angstrom": {"Si157": 2.152, "Zn56": 2.457, "In36": 2.533}, "bond_angles_degrees": [106.4, 107.3, 116.2]}, {"atom": "H247", "bonds_angstrom": {"O76": 0.971}}, {"atom": "H248", "bonds_angstrom": {"Si164": 1.46}}, {"atom": "Si164", "bonds_angstrom": {"H248": 1.46, "O237": 1.621, "O95": 1.622, "O210": 1.632}, "bond_angles_degrees": [106.3, 108.5, 108.9, 110.1, 110.8, 112.2]}, {"atom": "Si157", "bonds_angstrom": {"O233": 1.587, "O186": 1.629, "O177": 1.642, "S246": 2.152}, "bond_angles_degrees": [103.6, 108.3, 109.0, 111.2, 112.1, 112.3]}]}, "near_atoms_in_r²SCAN_angstrom": {"start": {"H248": [1.76, -0.59, -1.25], "S246": [-0.1, 0.32, -0.98], "Si164": [-0.91, 1.23, 0.82], "O237": [-1.61, 0.14, 1.76], "O177": [-2.56, -1.35, -0.61], "Si157": [-1.84, -0.75, -1.95], "O210": [-1.98, 2.28, 0.22], "O95": [0.15, 2.02, 1.76], "H247": [0.05, 1.79, -2.73], "O134": [2.67, -0.76, -1.6], "O116": [1.85, -0.98, 2.73], "O193": [3.04, -2.07, 0.65], "Si160": [-2.9, -0.68, 2.27], "O233": [-1.28, -1.87, -2.93], "Si156": [-2.86, -2.66, 0.27], "O186": [-2.86, 0.3, -2.65], "O180": [2.81, 2.48, -1.35], "Si168": [3.78, -1.47, -0.61], "Si174": [-2.21, 3.54, -0.76], "O76": [0.33, 2.27, -3.54], "Si152": [0.43, 2.38, 3.33], "O79": [-2.15, 3.17, -2.35], "In28": [4.15, 1.09, -2.25], "O207": [4.8, -0.21, -0.29], "Zn58": [2.08, 3.14, -3.14], "In36": [3.63, -2.58, -3.72], "O136": [-4.32, -3.22, -0.19], "Zn56": [0.66, 1.19, -5.17], "O224": [-4.16, -2.58, -2.84], "Zn44": [-4.2, -0.84, -3.7], "In24": [-1.01, 4.33, -3.75], "O131": [1.92, -0.19, -5.59], "O120": [4.58, -0.58, -3.41], "O99": [0.94, 4.95, -3.05], "O126": [4.32, -1.66, -5.63], "Zn59": [0.48, 0.5, -8.03], "O222": [4.17, -4.37, -5.22], "In32": [-4.86, -2.8, -6.18]}, "top, those over 0.1 Å from the start": {"H248": [0.0, 0.0, 0.0], "S246": [0.04, 0.18, -1.41], "Si164": [-0.93, 1.32, 1.04], "O237": [-1.65, 0.2, 1.89], "O177": [-2.36, -1.39, -0.62], "Si157": [-1.83, -0.83, -2.06], "O210": [-1.86, 2.2, 0.12], "O95": [0.1, 2.17, 1.93], "H247": [0.01, 1.9, -2.8], "O134": [2.82, -0.84, -1.78], "O233": [-1.33, -1.95, -3.06], "Si156": [-2.76, -2.71, 0.24], "Si174": [-2.15, 3.5, -0.84], "Si152": [0.5, 2.47, 3.5], "In36": [3.34, -2.26, -3.42], "O136": [-4.21, -3.23, -0.22], "O120": [4.74, -0.51, -3.51], "O126": [4.2, -1.74, -5.59], "O222": [4.24, -4.51, -5.4], "In32": [-5.01, -2.89, -6.11]}, "end, those over 0.1 Å from the start": {"H248": [0.56, 0.61, 0.27], "S246": [0.42, -0.15, -2.75], "Si164": [-0.54, 1.27, 0.95], "O237": [-1.37, 0.2, 1.85], "O177": [-1.8, -1.24, -0.81], "Si157": [-1.57, -0.89, -2.4], "O210": [-1.49, 2.0, -0.16], "O95": [0.01, 2.39, 1.98], "H247": [-0.14, 2.1, -2.76], "O134": [2.97, -0.43, -1.02], "O116": [1.97, -0.93, 2.76], "O193": [3.09, -2.31, 0.71], "Si160": [-2.83, -0.39, 2.15], "O233": [-1.61, -2.24, -3.22], "Si156": [-2.75, -2.36, -0.09], "O186": [-2.64, 0.21, -2.94], "O180": [2.6, 2.64, -1.41], "Si168": [3.96, -1.5, -0.36], "Si174": [-2.3, 3.24, -0.78], "O76": [0.13, 2.59, -3.55], "Si152": [0.5, 2.5, 3.52], "O79": [-2.41, 3.13, -2.4], "In28": [3.72, 1.06, -2.29], "O207": [5.29, -0.83, 0.23], "Zn58": [1.94, 3.32, -3.18], "In36": [2.26, -1.89, -2.85], "O136": [-4.06, -2.57, -1.0], "Zn56": [0.41, 0.97, -4.94], "O224": [-4.72, -2.53, -3.53], "Zn44": [-3.8, -0.92, -4.05], "In24": [-1.16, 4.32, -3.73], "O131": [1.71, -0.12, -6.03], "O120": [3.71, -0.57, -3.53], "O99": [0.83, 5.12, -3.08], "O126": [4.18, -1.53, -5.87], "Zn59": [0.58, 0.47, -7.84], "O222": [4.17, -4.46, -5.41], "In32": [-5.23, -2.87, -5.93]}}, "other_routes_in_r²SCAN": ["Its start relaxed to quite another structure.", "Its start relaxed to quite another structure."], "run_times": ["r²SCAN relaxation in our DFT code (245 atoms): 64 s on 16 vCPUs (AMD EPYC).", "r²SCAN single point with a search for lower states in our DFT code, 2 runs (244 to 245 atoms): 119 to 209 s each on 16 vCPUs (AMD EPYC).", "sketches of the reaction's routes from a model of springs: 4 s on 2 vCPUs (AMD EPYC).", "searches for saddles and their ends with a learned potential, and not DFT (247 atoms): 156 s on one shared H100.", "r²SCAN single point in our DFT code, 8 runs (247 atoms): 38 to 119 s each on 16 vCPUs (AMD EPYC, Intel Xeon).", "r²SCAN relaxation of a reaction's end in our DFT code, 17 runs (244 to 247 atoms): 126 to 643 s each on 16 vCPUs (AMD EPYC, Intel Xeon).", "search of the reaction's routes with the learned potential PET-MAD (247 atoms): 1,311 s on 16 vCPUs (AMD EPYC).", "r²SCAN elastic band in our DFT code (247 atoms): 5,648 s on 16 vCPUs (Intel Xeon).", "r²SCAN relaxation of a reaction's end in our DFT code, 2 runs (247 atoms): 14 to 17 s each on one H100.", "r²SCAN elastic band in our DFT code (247 atoms): 122 s on one H100.", "r²SCAN single point with a search for lower states in our DFT code, 4 runs (247 atoms): 16 to 26 s each on one H100.", "HSE06 single point with a search for lower states in our DFT code, 4 runs (247 atoms): 39 to 96 s each on one H100.", "HSE06 single point with a search for lower states in our DFT code, 2 runs (244 to 245 atoms): 32 to 33 s each on one H200.", "HISS single point with a search for lower states in our DFT code, 4 runs (247 atoms): 61 to 164 s each on one H100.", "HISS single point with a search for lower states in our DFT code, 2 runs (244 to 245 atoms): 48 to 60 s each on one H200.", "RPBE single point with a search for lower states in our DFT code, 4 runs (247 atoms): 16 to 20 s each on one H100.", "RPBE single point with a search for lower states in our DFT code, 2 runs (244 to 245 atoms): 85 to 116 s each on 16 vCPUs (AMD EPYC).", "r²SCAN+rVV10 single point with a search for lower states in our DFT code, 4 runs (247 atoms): 14 to 26 s each on one H100.", "r²SCAN+rVV10 single point with a search for lower states in our DFT code, 2 runs (244 to 245 atoms): 113 to 183 s each on 16 vCPUs (AMD EPYC).", "r²SCAN displacements of hydrogen in our DFT code, 3 runs (247 atoms): 235 to 362 s each on 16 vCPUs (AMD EPYC, Intel Xeon)."]}